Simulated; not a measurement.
{"formula": "PdAuSb4", "space_group": "P2_1/c", "property": "optical response and colour of a metal", "method": {"name": "r²SCAN", "program": "dft", "known_error": "In our tests on 21 metals, its reflectance near 633 nm missed the measured one by 4 percentage points in the median, but by 19 to 28 in copper, TiN and AuAl₂, and in an earlier test by 38 in VN."}, "notes": ["The spectrum is that of independent particles, without local fields or spin–orbit coupling. The free electrons' damping isn't calculated, but taken as 0.1 eV. The transitions between bands are smeared by 0.1 eV, and their lifetimes, which would smooth peaks and dips, are left out.", "A reflectance is a flat surface's at normal incidence, and the colour is that of its mirror reflection in daylight. They and ε are means over polarisations. The film is free-standing and has that mean ε, and the sunlight is AM1.5G. The sphere is far smaller than the wavelength, and a value for a range is a mean over photon energy.", "The lowest plasmon is taken as the first energy at which ε₁ rises through zero with an ε₂ under 2, or under 5 if that zero is sharp. The strongest peak of energy loss can lie far higher. Over 8 eV ε₁ often grazes zero, so the plasmon can be many eV wide, and another zero could have counted. Its energy hasn't been tested against measurement."], "values": {"unscreened_plasma_energy_of_free_electrons_eV": 4.16, "least_unscreened_plasma_energy_over_polarisations_eV": 4.02, "polarisation_of_plasmon_and_onset": "none, as they are those of the mean ε", "lowest_plasmon_eV": 15.66, "interband_onset_eV": null, "reflectance_percent": {"450 nm": 64, "550 nm": 63, "633 nm": 62, "650 nm": 62}, "permittivity_at_633_nm": {"ε1": -0.04, "ε2": 35}, "interband_ε2": {"0.5 eV": 33, "0.75 eV": 20, "1 eV": 27, "1.25 eV": 46, "1.5 eV": 41, "2 eV": 34, "3 eV": 19, "5 eV": 5.5}, "plasmonic_quality_−ε1/ε2_at_633_nm": 0.0, "colour_CIELAB": {"L*": 83, "a*": 0, "b*": -2, "C*": 2}, "sunlight_absorbed_by_an_opaque_piece_percent": 38, "daylight_through_a_10_nm_film_percent": 13, "width_of_hyperbolic_range_eV": 0.0, "absorption_of_a_small_sphere_in_water_um2_per_um3": {"400 to 700 nm": 9.6, "700 to 1350 nm": 3.1}, "mean_interband_ε2_from_800_to_2500_nm": 33}, "structure": {"cell": {"a": 6.625, "b": 6.626, "c": 6.624, "beta": 90.25}, "sites": [["Pd", "2a", 0, 0, 0], ["Au", "2d", 0.5, 0, 0.5], ["Sb", "4e", 0.1168, 0.1287, 0.3716], ["Sb", "4e", 0.3681, 0.6206, 0.3795]], "relaxed_in": "r²SCAN", "starting_structure": "a calculated one from the Alexandria database"}, "ground_state": {"method": "r²SCAN", "program": "dft", "energy_above_hull_meV_per_atom": 0, "magnetic_order": "none"}, "notes_on_the_results": {"notes": ["The free electrons' plasma energy is 4.16 eV (4.3 at 43° from c, 4.2 along b and 4.0 at 43° from a). The mean ε₁ first rises through zero at 0.75 eV, but with an ε₂ of 24 that is too damped to count as a plasmon. The lowest zero that is sharp, or has little loss, is the plasmon at 15.66 eV.", "Up to 8 eV, the mean ε₂ of the transitions between bands has a local peak of 46 at 1.3 eV. It is already over 1 at 0.3 eV, the lowest energy that is looked at, so no onset is given. A clear window, in which it stays under 1 just above the plasmon, is looked for only where the plasmon lies under 5 eV.", "At 633 nm, by axis, ε is −0.56 + 35i at 9° from a, 0.00 + 34i along b and 0.44 + 35i nearly perpendicular to the ab plane.", "The absorption of a small sphere of it in water has no strong, clear peak between 0.5 and 5 eV, but rises to 95 μm² per μm³ by 5 eV. The sphere's plasmon needs ε₁ near −3.5 and a small ε₂.", "From 0.73 eV to 0.78 eV, ε₁ is negative for one polarisation and positive for another, and that is the widest of several such stretches. But to count as hyperbolic it has to be larger in size than ε₂ in both, and no such range is 0.05 eV wide. Within that stretch it comes nearest at 0.76 eV, where ε is −3.0 + 24i at 43° from c and 3.9 + 23i at 43° from a."]}, "run_times": {"this_property": ["r²SCAN single point with independent-particle optics (12 atoms, 200 k-points, 100-point k-mesh for the optics, 191 bands, k·p interpolation between the k-points): 61 s on 16 vCPUs (AMD EPYC)."]}}